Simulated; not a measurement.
{"formula": "Ag4SnF10", "space_group": "I4/m", "property": "phonon spectrum", "method": {"name": "harmonic phonons by finite displacements in r²SCAN", "program": "Our DFT code for the forces and phonopy 4.13 for the interpolation, with our own scripts for the force constants and sums", "known_error": "In our tests of r²SCAN, 11 of 136 crystals with a measured structure had an imaginary mode, and in 7 crystals whose lowest mode was at 20i to 73i cm⁻¹, VASP's lay within 9 cm⁻¹ of it."}, "notes": ["The force constants are from frozen waves at 4 distinct wavevectors, on a superlattice that is at least 10 Å across.", "The electrons are smeared by 0.15 eV, which weakens any anomaly that comes from the Fermi surface.", "The zone's boundary is listed only where a wave doubles the cell.", "The k-points can move a metal's low modes far: in our tests a denser mesh raised one by half in one metal, and made a large imaginary one real in another.", "The spectrum is that of this magnetic state, and weak moments that the real metal lacks could hide an instability.", "The dispersion's lines are in the reciprocal axes of the conventional cell, and run from Γ up to the wave that doubles the primitive cell. A point with * is interpolated, which is least sure for the lowest branches, and can make a real mode imaginary.", "A negative frequency is an imaginary one.", "Wavevectors q are in the reciprocal axes of the conventional cell. After ≡ comes the shortest equivalent one.", "The values leave out spin–orbit coupling.", "The remaining notes are on the crystal's structure and ground state.", "Without a U, r²SCAN can turn an insulating oxide or halide with moments into a metal.", "r²SCAN can give a metal moments that are too large, or that the real one lacks, and can choose the wrong order."], "caution": "Some of these results are doubtful; see the notes after them.", "structure": {"cell": {"a": 8.589, "c": 5.395}, "sites": [["Ag", "8h", 0.1978, 0.4134, 0], ["Sn", "2a", 0, 0, 0], ["F", "4d", 0, 0.5, 0.25], ["F", "16i", 0.1147, 0.1645, 0.2258]], "relaxed_in": "r²SCAN", "starting_structure": "a calculated one from the Alexandria database"}, "values": {"has_imaginary_modes": true, "most_imaginary_frequency_cm-1": -119, "most_imaginary_at": "q = (0, 0, 1) ≡ (1, 0, 0)", "highest_frequency_cm-1": 496, "optical_frequencies_at_gamma_cm-1": [-85, -66, -25, -25, 74, 74, 77, 80, 96, 96, 96, 111, 111, 121, 128, 133, 145, 150, 150, 173, 173, 188, 206, 241, 242, 242, 254, 259, 264, 264, 353, 354, 354, 362, 370, 370, 375, 395, 400, 413, 413, 496], "frequencies_at_zone_boundary_cm-1": {"q = (0, 0, 1) ≡ (1, 0, 0)": [-119, -35, 8, 8, 49, 49, 58, 66, 71, 71, 80, 80, 85, 85, 108, 108, 114, 129, 129, 147, 156, 172, 177, 177, 177, 183, 232, 236, 236, 243, 278, 283, 283, 352, 352, 353, 356, 356, 361, 373, 386, 425, 427, 427, 485], "q = (1/2, 0, 1/2)": [-118, -86, 5, 37, 64, 67, 77, 80, 80, 85, 85, 98, 102, 104, 118, 119, 128, 133, 157, 157, 163, 173, 175, 189, 190, 209, 224, 237, 246, 253, 270, 278, 285, 333, 345, 347, 358, 362, 366, 370, 391, 402, 411, 424, 485], "q = (1/2, 1/2, 0)": [-98, -62, -60, -22, 41, 44, 47, 68, 69, 75, 82, 91, 96, 96, 97, 111, 111, 128, 145, 150, 153, 154, 166, 202, 211, 214, 217, 219, 226, 250, 251, 279, 284, 347, 352, 354, 358, 364, 372, 375, 387, 413, 415, 428, 491]}, "dispersion_cm-1": {"(ζ, 0, 0)": {"ζ = 0": [-85, -66, -25, -25, 0, 0, 0, 74, 74, 77, 80, 96, 96, 96, 111, 111, 121, 128, 133, 145, 150, 150, 173, 173, 188, 206, 241, 242, 242, 254, 259, 264, 264, 353, 354, 354, 362, 370, 370, 375, 395, 400, 413, 413, 496], "ζ = 1/2*": [-103, -71, -20, 14, 39, 40, 44, 68, 76, 76, 83, 87, 88, 92, 94, 114, 117, 126, 145, 145, 154, 162, 176, 181, 191, 204, 221, 222, 244, 253, 259, 278, 282, 350, 354, 356, 357, 359, 369, 373, 388, 416, 420, 422, 491], "ζ = 1": [-119, -35, 8, 8, 49, 49, 58, 66, 71, 71, 80, 80, 85, 85, 108, 108, 114, 129, 129, 147, 156, 172, 177, 177, 177, 183, 232, 236, 236, 243, 278, 283, 283, 352, 352, 353, 356, 356, 361, 373, 386, 425, 427, 427, 485]}, "(ζ, ζ, 0)": {"ζ = 0": [-85, -66, -25, -25, 0, 0, 0, 74, 74, 77, 80, 96, 96, 96, 111, 111, 121, 128, 133, 145, 150, 150, 173, 173, 188, 206, 241, 242, 242, 254, 259, 264, 264, 353, 354, 354, 362, 370, 370, 375, 395, 400, 413, 413, 496], "ζ = 1/4*": [-89, -78, -41, 13, 30, 50, 51, 61, 71, 77, 85, 88, 91, 95, 98, 107, 125, 126, 136, 142, 153, 165, 169, 172, 204, 208, 231, 232, 236, 252, 252, 273, 277, 351, 355, 356, 357, 364, 371, 374, 390, 409, 413, 422, 493], "ζ = 1/2": [-98, -62, -60, -22, 41, 44, 47, 68, 69, 75, 82, 91, 96, 96, 97, 111, 111, 128, 145, 150, 153, 154, 166, 202, 211, 214, 217, 219, 226, 250, 251, 279, 284, 347, 352, 354, 358, 364, 372, 375, 387, 413, 415, 428, 491]}, "(0, 0, ζ)": {"ζ = 0": [-85, -66, -25, -25, 0, 0, 0, 74, 74, 77, 80, 96, 96, 96, 111, 111, 121, 128, 133, 145, 150, 150, 173, 173, 188, 206, 241, 242, 242, 254, 259, 264, 264, 353, 354, 354, 362, 370, 370, 375, 395, 400, 413, 413, 496], "ζ = 1/2*": [-80, -80, -42, 44, 47, 47, 76, 76, 80, 89, 93, 98, 98, 106, 108, 108, 110, 131, 135, 158, 164, 164, 185, 188, 188, 227, 235, 240, 240, 246, 272, 280, 280, 335, 346, 346, 362, 362, 366, 366, 390, 410, 410, 414, 487], "ζ = 1": [-119, -35, 8, 8, 49, 49, 58, 66, 71, 71, 80, 80, 85, 85, 108, 108, 114, 129, 129, 147, 156, 172, 177, 177, 177, 183, 232, 236, 236, 243, 278, 283, 283, 352, 352, 353, 356, 356, 361, 373, 386, 425, 427, 427, 485]}}, "density_of_states": {"bin_width_cm-1": 25, "percent_of_modes": [1, 4, 7, 11, 8, 5, 8, 5, 5, 5, 4, 4, 0, 4, 11, 2, 6, 0, 0, 2], "percent_imaginary": 6.1}, "mean_frequency_cm-1": null, "zero_point_energy_meV_per_atom": null, "vibrational_entropy_J_per_K_mol_atoms": null, "isochoric_heat_capacity_J_per_K_mol_atoms": null}, "ground_state": {"method": "r²SCAN", "program": "our DFT code", "energy_above_hull_meV_per_atom": 69, "magnetic_order": "ferromagnetic", "kind_of_order_is_decided_in_this_method": false}, "notes_on_the_results": {"notes": ["The imaginary modes weren't calculated again with more k-points, although too few can make one where the bands are steep.", "There are imaginary modes at 4 of the 4 wavevectors that were calculated. The lowest calculated mode is 119i cm⁻¹ at the zone-boundary point q = (0, 0, 1) ≡ (1, 0, 0). It has 98% of its kinetic energy on F, and moves the atoms mostly along c. F moves furthest. So in r²SCAN the crystal would distort at 0 K, but that functional can invent such a mode in a magnetic metal. In our test it gave a stable ferromagnet (hcp Co) a mode of about 250i cm⁻¹ in two codes, where PBEsol has a real one at 266 cm⁻¹.", "The sums over the modes don't count as values, since they need every mode to be real. With every imaginary mode, which is 6.1% of all, taken as a real one of the same size, the sums over the zone give a mean frequency of 205 cm⁻¹, a zero-point energy of 38.2 meV per atom, and at 298 K an entropy of 32.6 and a heat capacity of 22.5 J/(K·mol of atoms). The lowest gap in the spectrum runs from 285 to 332 cm⁻¹.", "It's calculated as a metal, without LO–TO splitting, so if the real crystal has a gap, the top of each band of modes may be too low.", "The forces are those of its calculated ferromagnetic order at 0 K.", "The remaining notes are on the crystal's structure and ground state.", "The magnetic order is undecided, since the lowest states are too close to rank with confidence.", "The ground state's Fermi level lies about 0.2 eV below a gap of about 1.6 eV, with 2 holes between them for every 15 atoms."]}, "run_times": {"this_property": ["Our DFT code, r²SCAN single point, 60 runs (spin-polarised): from 11 s (15 atoms, 256 k-points) to 3.1 min (30 atoms, 128 k-points) on 16 vCPUs (Intel Xeon), summing to 1.9 h.", "phonopy, phonon spectrum and thermal properties from given force constants (15 atoms): 2 s on 4 vCPUs (AMD EPYC).", "phonopy, phonon density of states from given force constants (15 atoms): 2 s on 4 vCPUs (AMD EPYC).", "phonopy, phonon dispersion from given force constants (15 atoms): 2 s on 4 vCPUs (AMD EPYC).", "Together these used 30 vCPU-hours."]}}